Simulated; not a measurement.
{"formula": "Zr5InGa2", "space_group": "I4/mcm", "property": "a calculation that gave no result", "of": {"calculation": "magnetocrystalline anisotropy", "settings": {"functional": "r2SCAN", "self-consistent": false}}, "method": {"name": "magnetocrystalline anisotropy, for the crystal as relaxed in r²SCAN", "program": "dft"}, "notes": ["The remaining notes are on the crystal's structure and ground state.", "r²SCAN can give a metal moments that are too large, or that the real one lacks, and can choose the wrong order."], "structure": {"cell": {"a": 7.327, "c": 12.704}, "sites": [["Zr", "4c", 0, 0, 0], ["Zr", "16l", 0.1649, 0.6649, 0.1474], ["In", "4a", 0, 0, 0.25], ["Ga", "8h", 0.369, 0.869, 0]], "relaxed_in": "r²SCAN", "starting_structure": "a calculated one from the Alexandria database"}, "ground_state": {"method": "r²SCAN", "program": "dft", "energy_above_hull_meV_per_atom": 26, "magnetic_order": "ferromagnetic"}, "notes_on_the_results": {"notes": ["The anisotropy is not settled, since the spins' response to spin–orbit coupling could not be solved."]}, "run_times": {"this_calculation": ["r²SCAN single point with force-theorem magnetic anisotropy, stopped by an error (16 atoms, 5×5×5 k-mesh, spin-polarised): 60 s on 16 vCPUs (Intel Xeon)."]}}